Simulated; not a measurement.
{"formula": "SrLaO2(O2)", "space_group": "Cm", "property": "surface energy and band edges", "of": {"face": "(1 1 0)", "terminations": ["O, with O at 0.49 Å and Sr at 1.30 Å beneath it as cut", "La, with O at 0.15 Å beneath it as cut"]}, "method": {"name": "r²SCAN on a slab, with HSE06 for the band edges that are marked so", "program": "dft", "known_error": "Magnets with a gap are untested, and on ten faces of other crystals ionisation energies were on average 0.8 eV too low in r²SCAN and 0.4 eV off in HSE06, and up to 1.7 and 1.1 too low."}, "notes": ["The slab was started in the crystal's magnetic order, and no other was tried at the face.", "The band edges given are the crystal's own.", "The surface stress is rough: in our test on one face of a metal, it went from 0.8 to 1.9 N/m with the mesh and the thickness.", "The moments are sizes, for each element's outermost atoms, however deep those lie. Each is within a sphere whose radius is about 0.4 of its atom's shortest bond, so a change in that bond at the face changes the value by that alone.", "The cut breaks 14.3 La–O (2.37 to 2.87 Å) and 7.1 Sr–O (2.43 to 2.85 Å) bonds per nm², for the two new faces together.", "The slab's two sides differ, so its energy and stress are their means, and any pair of numbers is in the order of the terminations.", "The slab's atoms weren't shaken in DFT, so any distortion that orders the orbitals at the face may have been missed. In our tests with a U on six faces whose ions have a choice of orbitals, shaking lowered two surface energies, by 12 and 23%.", "The slab is bare and stoichiometric. A learned potential (PET-OMat) chose its cut and starting positions, from which r²SCAN relaxed it, with its middle held. A reconstruction may have been missed.", "The remaining notes are on the crystal's structure and ground state.", "Where the moments lie on non-metals, the gap in r²SCAN can be far narrower than a hybrid functional's.", "r²SCAN can choose the wrong magnetic order, or give one to a crystal that really has none."], "caution": "Some of these results are doubtful; see the notes after them.", "structure": {"cell": {"a": 6.924, "b": 4.14, "c": 7.007, "beta": 97.97}, "sites": [["Sr", "2a", 0, 0, 0], ["La", "2a", 0.3975, 0, 0.418], ["O", "2a", 0.0513, 0, 0.3739], ["O", "2a", 0.3538, 0, 0.0932], ["O", "2a", 0.6332, 0, 0.7701], ["O", "2a", 0.7708, 0, 0.654]], "relaxed_in": "r²SCAN", "starting_structure": "a calculated one from the Alexandria database", "slab": {"atoms": 36, "thickness_A": 21.3, "surface_cell": {"a": 4.03, "b": 7.01, "gamma": 96.8}}}, "values": {"mean_surface_energy_J_per_m2": 0.9, "ionisation_energy_eV": [4.94, 2.64], "electron_affinity_eV": [4.65, 2.35], "ionisation_energy_hse06_eV": [5.55, 3.35], "electron_affinity_hse06_eV": [3.79, 1.59], "work_function_eV": [4.82, 2.53], "mean_tensile_surface_stress_averaged_over_directions_N_per_m": 0.1, "outer_atoms_move_out_from_slab_middle_A": [{"O": -0.02}, {"La": -0.19}], "moment_within_spheres_of_topmost_atoms_μB": [{"O": 0.47}, {"O": 0.01}], "their_moment_within_spheres_in_the_crystal_μB": [{"O": 0.31}, {"O": 0.03}]}, "ground_state": {"method": "r²SCAN", "program": "dft", "energy_above_hull_meV_per_atom": 90, "magnetic_order": "ferromagnetic", "kind_of_order_is_decided_in_this_method": false}, "notes_on_the_results": {"notes": ["Those differ slightly, which adds to the error of any difference between the runs, and can by itself fail a check.", "The slab has no gap. That may be because its faces have states of their own or charge passes between them, but also because its d or f electrons have filled other orbitals than in the crystal, so all its values are doubtful.", "HSE06 was run on a mesh that is coarse for a slab with no gap, so its band edges are less sure.", "Another cut of this face gives 0.86 J/m², as the mean of its two sides.", "The remaining notes are on the crystal's structure and ground state.", "The magnetic order is undecided, since the lowest states are too close to rank with confidence.", "The gap depends on the order: in r²SCAN and on the same k-points, another state, with opposed spins and no net moment, has a gap that is 0.13 eV wider."]}, "run_times": {"this_property": ["The learned potential PET-OMat, first guess at the structure, which DFT may not use (6 atoms): 9 s on 4 vCPUs (AMD EPYC).", "The learned potential PET-OMat, screening and relaxations of candidate slabs, 4 runs (at most 96 atoms): from 42 s (1 face) to 4.0 min (12 faces) on 16 vCPUs, summing to 7.1 min.", "r²SCAN single point (36 atoms, 28 k-points, spin-polarised, cell with vacuum): 6 s on one H100 GPU.", "r²SCAN single point, 4 runs (spin-polarised): from 8 s (6 atoms, 245 k-points) to 99 s (18 atoms, 49 k-points, cell with vacuum) on 4 vCPUs, summing to 3.0 min.", "r²SCAN single point, 6 runs (spin-polarised): from 30 s (6 atoms, 1,960 k-points) to 7.9 min (36 atoms, 112 k-points, cell with vacuum) on 16 vCPUs, summing to 18 min.", "r²SCAN relaxation in a fixed cell, 2 runs (spin-polarised, cell with vacuum, 7 steps): 58 s (24 atoms, 18 k-points) and 5.7 min (36 atoms, 45 k-points) on 16 vCPUs (AMD EPYC).", "r²SCAN relaxation in a fixed cell (24 atoms, 45 k-points, spin-polarised, cell with vacuum, 6 steps): 7 s on one H100 GPU.", "r²SCAN single point with band energies, 2 runs (36 atoms, 112 k-points, bands at 35 k-points, spin-polarised, cell with vacuum): 4.8 to 6.8 min each on 16 vCPUs (AMD EPYC).", "HSE06 single point with band energies (6 atoms, 75 k-points, bands at 7 k-points, spin-polarised): 22 s on 16 vCPUs (AMD EPYC).", "r²SCAN single point with band energies, 2 runs (6 atoms, bands at 1 k-point, spin-polarised): 8 s (196 k-points) and 11 s (75 k-points) on 4 vCPUs.", "HSE06 single point (24 atoms, 15 k-points, spin-polarised, cell with vacuum): 45 min on 16 vCPUs (Intel Xeon).", "r²SCAN single point, 24 runs (spin-polarised): from 17 s (24 atoms, 15 k-points, cell with vacuum) to 6.3 min (36 atoms, 112 k-points, cell with vacuum) on 16 vCPUs (AMD EPYC), summing to 50 min.", "r²SCAN single point, 2 runs (6 atoms, 280 k-points, spin-polarised): 21 to 29 s each on 4 vCPUs (AMD EPYC).", "r²SCAN relaxation in a fixed cell, 12 runs (spin-polarised, cell with vacuum): from 71 s (24 atoms, 54 k-points, 6 steps) to 4.7 min (36 atoms, 54 k-points, 7 steps) on 16 vCPUs (AMD EPYC), summing to 27 min.", "HSE06 single point, 4 runs (24 atoms, 15 k-points, spin-polarised, cell with vacuum): 2.0 to 2.7 min each on 16 vCPUs (AMD EPYC), summing to 9.2 min.", "Together these used 47 vCPU-hours and 13 s of an H100.", "These runs were for 7 cuts of its faces together."]}}